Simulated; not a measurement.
{"material": "amorphous Ta₀.₈La₀.₂O₂.₃ on InAs", "family": "amorphous insulators on silicon, germanium and other cubic channels", "design": {"channel": "InAs", "host": "Ta", "guest": "La", "share": 0.2, "nitrogen": 0}, "what": "one periodic stack of amorphous Ta₀.₈La₀.₂O₂.₃ and InAs(001), with two interfaces", "formula": "In48La9Ta35As40O113", "method": "A stack is periodic, with two abrupt interfaces on InAs(001), and has no native oxide, interlayer, hydrogen or fixed charge. Both of the channel's faces end in In. The insulator has just enough extra anions to take the electrons of the faces' cut bonds. The insulator was melted and quenched between the faces by the learned potential PET-MAD, with every mass set to 25 u, under restraints that keep the channel whole, its back bonds free of anions, the anions apart and the film unpolarised. Then r²SCAN relaxed it for up to about eight steps at one k-point, with the channel's inner planes held, and lined up the two sides by the potentials at their atoms. The insulator's edges are medians over 6 cells of the glass alone, which PET-MAD quenched and r²SCAN relaxed. They are from PBE0 with 1/ε∞ of exact exchange, in one snapshot of PET-MAD's zero-point and 300 K vibrations. The channel's edges are HSE06's at r²SCAN's lattice, with the valence edge raised as spin–orbit coupling raises r²SCAN's. The code is our DFT code, but for the channel's lattice and spin–orbit shift and the glass's ε∞, which are VASP's.", "check_against_measurements": {"summary": "This method failed its check, against internal photoemission from one group on 12 channels and photoemission from seven groups on silicon. Between channels, a change in the insulator's conduction edge over the channel's valence edge was 0.68 eV off (root mean square), where 0.5 was allowed and predicting no change gives 0.70. A change of insulator was 0.69 eV off for electrons, against 0.64, and 0.87 for holes, against 0.92. Without silica, both were about twice as far off as predicting no change. Against internal photoemission, the conduction edges of insulators other than silica lay 0.5 eV too low on silicon, on average, and 0.5 eV too high on germanium. Barriers for holes were 0.7 eV too high on average, and Al₂O₃'s and HfO₂'s on silicon 0.9 to 2.3 eV too high. Nine of the alloy channels weren't compared, SiGe among them. The channel's gap, which the barrier for electrons subtracts, is unchecked, as are the density, the permittivity and the bonds.", "properties": {}}, "caveats": ["The potential feels no long-range field, and it sets where the ions near the interface end up, and so the interface's dipole. Melting eight pairs again in r²SCAN moved their mean barriers by up to 0.7 eV, and the standard errors leave that out.", "A stack has a gap if r²SCAN gives it over 0.3 eV at its one k-point. The others are averaged in, and the mean is unsound if they are the majority.", "By our own rule, a cell is partly crystallised if its cations' strongest Bragg peak is over half a perfect crystal's. Glassy ones have 0.15 to 0.4 of it, and some lie between.", "The hybrid's gaps of these glasses can miss those of real films by about 2 eV either way. Silica's is 9.9 eV against a measured 8.9 (Afanas'ev and Stesmans, 2000)."], "this_stack": {"electron_barrier_ev": 2.969, "hole_barrier_ev": 2.485, "r2scan_gap_at_one_k_point_ev": 1.302}, "mean_of_all_stacks": {"electron_barrier_ev": 2.862, "hole_barrier_ev": 2.591, "percent_with_a_gap": 100.0}, "partly_crystallised": false, "strongest_bragg_peak_of_the_cations": 0.286, "mean_atom_of_the_channel_faces": {"bonds_to_insulator_anions": 2.5, "bonds_to_insulator_cations": 0.062, "bonds_along_the_face": 0.0, "share_with_under_four_bonds": 0.0}, "largest_force_left_ev_angstrom": 0.065, "quench_ps": 13.8, "structure_from_learned_potential": {"lattice_angstrom": [[12.219, 0.0, 0.0], [0.0, 12.219, 0.0], [0.0, 0.0, 33.814]], "sites_fractional": [["In", 0.9895, 0.9988, 0.4587], ["In", 0.2347, 0.2253, 0.4547], ["In", 0.9868, 0.4883, 0.4591], ["In", 0.2483, 0.7484, 0.4413], ["In", 0.4855, 0.9977, 0.4601], ["In", 0.7807, 0.275, 0.4584], ["In", 0.5048, 0.5035, 0.4391], ["In", 0.756, 0.7534, 0.4486], ["As", 0.1209, 0.3713, 0.4119], ["As", 0.38, 0.1255, 0.4089], ["As", 0.1238, 0.8901, 0.4047], ["As", 0.3745, 0.6254, 0.3985], ["As", 0.6457, 0.3743, 0.4064], ["As", 0.877, 0.1297, 0.41], ["As", 0.6177, 0.8794, 0.4095], ["As", 0.8795, 0.6199, 0.406], ["In", 0.0004, 0.2497, 0.3623], ["In", 0.2561, 0.0051, 0.3607], ["In", 0.0022, 0.7524, 0.3619], ["In", 0.2417, 0.4905, 0.3607], ["In", 0.5056, 0.2535, 0.3631], ["In", 0.7488, 0.0028, 0.3632], ["In", 0.507, 0.7573, 0.3594], ["In", 0.7562, 0.5042, 0.3597], ["As", 0.125, 0.125, 0.3162], ["As", 0.375, 0.375, 0.3162], ["As", 0.125, 0.625, 0.3162], ["As", 0.375, 0.875, 0.3162], ["As", 0.625, 0.125, 0.3162], ["As", 0.875, 0.375, 0.3162], ["As", 0.625, 0.625, 0.3162], ["As", 0.875, 0.875, 0.3162], ["In", 0.0, 0.0, 0.271], ["In", 0.25, 0.25, 0.271], ["In", 0.0, 0.5, 0.271], ["In", 0.25, 0.75, 0.271], ["In", 0.5, 0.0, 0.271], ["In", 0.75, 0.25, 0.271], ["In", 0.5, 0.5, 0.271], ["In", 0.75, 0.75, 0.271], ["As", 0.125, 0.375, 0.2258], ["As", 0.375, 0.125, 0.2258], ["As", 0.125, 0.875, 0.2258], ["As", 0.375, 0.625, 0.2258], ["As", 0.625, 0.375, 0.2258], ["As", 0.875, 0.125, 0.2258], ["As", 0.625, 0.875, 0.2258], ["As", 0.875, 0.625, 0.2258], ["In", 0.0, 0.25, 0.1807], ["In", 0.25, 0.0, 0.1807], ["In", 0.0, 0.75, 0.1807], ["In", 0.25, 0.5, 0.1807], ["In", 0.5, 0.25, 0.1807], ["In", 0.75, 0.0, 0.1807], ["In", 0.5, 0.75, 0.1807], ["In", 0.75, 0.5, 0.1807], ["As", 0.125, 0.125, 0.1355], ["As", 0.375, 0.375, 0.1355], ["As", 0.125, 0.625, 0.1355], ["As", 0.375, 0.875, 0.1355], ["As", 0.625, 0.125, 0.1355], ["As", 0.875, 0.375, 0.1355], ["As", 0.625, 0.625, 0.1355], ["As", 0.875, 0.875, 0.1355], ["In", 1.0, 0.0002, 0.0902], ["In", 0.2501, 0.2515, 0.0914], ["In", 0.9979, 0.5036, 0.0924], ["In", 0.2481, 0.7554, 0.0891], ["In", 0.4989, 0.0032, 0.089], ["In", 0.7456, 0.2503, 0.0884], ["In", 0.5009, 0.4992, 0.0911], ["In", 0.7485, 0.7517, 0.0917], ["As", 0.1347, 0.3914, 0.0508], ["As", 0.3749, 0.1346, 0.0432], ["As", 0.1168, 0.8758, 0.0433], ["As", 0.38, 0.6259, 0.0455], ["As", 0.6108, 0.371, 0.0425], ["As", 0.8775, 0.1262, 0.042], ["As", 0.6241, 0.8698, 0.0445], ["As", 0.8807, 0.6358, 0.0472], ["In", 0.011, 0.2673, 0.0065], ["In", 0.2324, 0.0199, 0.0017], ["In", 0.9951, 0.7485, 0.9922], ["In", 0.2371, 0.5305, 0.9967], ["In", 0.4502, 0.2873, 0.9926], ["In", 0.7725, 0.9708, 0.0028], ["In", 0.5168, 0.7285, 0.9972], ["In", 0.7604, 0.4937, 0.0099], ["O", 0.6687, 0.7234, 0.4994], ["O", 0.8659, 0.2429, 0.8679], ["O", 0.6378, 0.2622, 0.8675], ["Ta", 0.5119, 0.2234, 0.9001], ["O", 0.195, 0.5731, 0.7302], ["O", 0.4217, 0.2654, 0.6164], ["O", 0.3166, 0.4794, 0.5323], ["O", 0.479, 0.9177, 0.787], ["Ta", 0.6654, 0.7494, 0.554], ["O", 0.8919, 0.2592, 0.6566], ["O", 0.7863, 0.1177, 0.8122], ["O", 0.5892, 0.6513, 0.6716], ["O", 0.0256, 0.7506, 0.5551], ["O", 0.7756, 0.6604, 0.5681], ["Ta", 0.755, 0.3746, 0.8582], ["O", 0.2152, 0.3837, 0.5911], ["La", 0.8595, 0.903, 0.6071], ["Ta", 0.8436, 0.2038, 0.6074], ["O", 0.266, 0.0254, 0.8031], ["La", 0.4956, 0.3363, 0.8047], ["O", 0.5874, 0.6128, 0.8882], ["O", 0.8815, 0.8641, 0.9701], ["Ta", 0.7468, 0.1526, 0.7599], ["Ta", 0.2731, 0.4184, 0.7224], ["Ta", 0.1194, 0.0537, 0.6226], ["O", 0.0695, 0.8878, 0.6116], ["O", 0.3628, 0.2023, 0.9396], ["O", 0.3273, 0.8697, 0.887], ["Ta", 0.7348, 0.0525, 0.5251], ["O", 0.0877, 0.4534, 0.5115], ["O", 0.4248, 0.3595, 0.4595], ["O", 0.032, 0.5323, 0.5848], ["O", 0.4435, 0.5167, 0.8199], ["O", 0.2563, 0.5089, 0.6602], ["Ta", 0.4737, 0.9115, 0.9044], ["Ta", 0.8218, 0.9087, 0.9161], ["O", 0.2069, 0.6975, 0.8854], ["Ta", 0.4058, 0.0378, 0.7717], ["O", 0.4663, 0.1454, 0.801], ["O", 0.6522, 0.2678, 0.7632], ["Ta", 0.1918, 0.6464, 0.6763], ["O", 0.7454, 0.7615, 0.9109], ["Ta", 0.8915, 0.0892, 0.8554], ["O", 0.997, 0.4611, 0.8955], ["O", 0.1804, 0.2829, 0.8919], ["O", 0.7174, 0.1952, 0.507], ["O", 0.7808, 0.9588, 0.8626], ["O", 0.6492, 0.4934, 0.7357], ["O", 0.6426, 0.613, 0.9728], ["O", 0.0597, 0.0138, 0.6816], ["O", 0.2472, 0.8709, 0.5569], ["Ta", 0.1785, 0.9364, 0.7049], ["O", 0.7409, 0.886, 0.5511], ["O", 0.8867, 0.3935, 0.9826], ["O", 0.9078, 0.8294, 0.4681], ["O", 0.485, 0.5368, 0.5005], ["O", 0.4054, 0.7353, 0.836], ["O", 0.6588, 0.4558, 0.8259], ["O", 0.3343, 0.3227, 0.6819], ["O", 0.4098, 0.5242, 0.7163], ["O", 0.8698, 0.2267, 0.7404], ["O", 0.5433, 0.0484, 0.6479], ["O", 0.0447, 0.6457, 0.6702], ["O", 0.5771, 0.4059, 0.6622], ["O", 0.5079, 0.8192, 0.9457], ["Ta", 0.1536, 0.4973, 0.557], ["O", 0.2209, 0.6829, 0.7976], ["O", 0.0955, 0.8973, 0.5014], ["O", 0.0936, 0.1421, 0.7655], ["Ta", 0.3307, 0.3869, 0.6278], ["Ta", 0.623, 0.0145, 0.6923], ["O", 0.0181, 0.6734, 0.8185], ["O", 0.1059, 0.9229, 0.7546], ["O", 0.6931, 0.0043, 0.7516], ["La", 0.8574, 0.4886, 0.5516], ["O", 0.3532, 0.729, 0.491], ["Ta", 0.9602, 0.813, 0.8337], ["Ta", 0.9809, 0.4826, 0.9483], ["O", 0.3006, 0.6699, 0.9619], ["O", 0.3391, 0.988, 0.4954], ["O", 0.5212, 0.3243, 0.5484], ["O", 0.308, 0.3866, 0.9721], ["Ta", 0.6885, 0.78, 0.6691], ["La", 0.7783, 0.5815, 0.7862], ["O", 0.8483, 0.7402, 0.6515], ["O", 0.0771, 0.5837, 0.9746], ["O", 0.5568, 0.2976, 0.9453], ["O", 0.1155, 0.6754, 0.4705], ["O", 0.1052, 0.8059, 0.9497], ["O", 0.1332, 0.3636, 0.7184], ["Ta", 0.1572, 0.7824, 0.5844], ["Ta", 0.3925, 0.6338, 0.5292], ["Ta", 0.5769, 0.3648, 0.6005], ["O", 0.1069, 0.4646, 0.7991], ["Ta", 0.5177, 0.6324, 0.8378], ["O", 0.3046, 0.2513, 0.5121], ["O", 0.9429, 0.813, 0.8866], ["La", 0.6671, 0.8883, 0.8071], ["O", 0.4207, 0.2984, 0.8684], ["Ta", 0.5496, 0.5244, 0.6968], ["Ta", 0.4057, 0.3621, 0.5135], ["Ta", 0.2461, 0.7895, 0.9358], ["O", 0.9546, 0.9646, 0.815], ["La", 0.7463, 0.3337, 0.6918], ["O", 0.6929, 0.266, 0.6186], ["O", 0.5628, 0.8641, 0.8663], ["O", 0.9622, 0.0857, 0.6128], ["O", 0.5033, 0.7024, 0.5578], ["O", 0.0416, 0.127, 0.8417], ["Ta", 0.1116, 0.0283, 0.7992], ["O", 0.1752, 0.0692, 0.5691], ["Ta", 0.0987, 0.5972, 0.7779], ["O", 0.7514, 0.4716, 0.9005], ["Ta", 0.8922, 0.6371, 0.692], ["O", 0.8592, 0.4023, 0.4859], ["Ta", 0.0057, 0.7438, 0.4988], ["O", 0.7069, 0.1469, 0.6982], ["O", 0.2171, 0.7847, 0.7021], ["O", 0.715, 0.9827, 0.9444], ["O", 0.8918, 0.3005, 0.5723], ["O", 0.1355, 0.1, 0.4822], ["Ta", 0.2521, 0.7706, 0.8419], ["O", 0.8686, 0.0255, 0.5028], ["O", 0.965, 0.609, 0.7443], ["O", 0.2434, 0.9764, 0.6492], ["O", 0.0869, 0.3621, 0.9593], ["O", 0.8415, 0.5042, 0.6793], ["O", 0.2294, 0.6429, 0.5552], ["O", 0.9206, 0.6183, 0.5014], ["O", 0.6564, 0.7917, 0.6154], ["O", 0.919, 0.0367, 0.9075], ["O", 0.4427, 0.4734, 0.608], ["O", 0.7698, 0.7, 0.7188], ["O", 0.8665, 0.4266, 0.824], ["La", 0.3787, 0.1212, 0.6649], ["O", 0.7668, 0.0807, 0.5809], ["O", 0.1313, 0.8694, 0.8336], ["O", 0.2303, 0.7158, 0.6279], ["La", 0.0366, 0.2118, 0.704], ["O", 0.6202, 0.6847, 0.8017], ["O", 0.6033, 0.0003, 0.5024], ["Ta", 0.2044, 0.9992, 0.519], ["O", 0.3063, 0.9149, 0.9614], ["O", 0.4898, 0.0703, 0.7221], ["Ta", 0.7136, 0.6187, 0.9236], ["O", 0.5879, 0.8582, 0.7011], ["O", 0.5008, 0.0636, 0.9034], ["O", 0.8263, 0.7675, 0.8114], ["O", 0.1523, 0.1598, 0.9752], ["La", 0.0443, 0.3352, 0.8465], ["O", 0.8593, 0.5923, 0.9486], ["O", 0.2869, 0.0287, 0.7244], ["O", 0.672, 0.4618, 0.5819], ["O", 0.1673, 0.1819, 0.6452], ["O", 0.3303, 0.3536, 0.7654], ["Ta", 0.2238, 0.2704, 0.9429], ["O", 0.7509, 0.9344, 0.6652]]}, "structure_after_r2scan": {"lattice_angstrom": [[12.219, 0.0, 0.0], [0.0, 12.219, 0.0], [0.0, 0.0, 33.814]], "sites_fractional": [["In", 0.9838, 0.9889, 0.458], ["In", 0.2273, 0.2138, 0.4541], ["In", 0.9826, 0.48, 0.458], ["In", 0.2494, 0.7427, 0.4427], ["In", 0.4792, 0.9885, 0.4595], ["In", 0.7762, 0.2655, 0.4582], ["In", 0.5036, 0.4961, 0.4406], ["In", 0.7537, 0.7445, 0.4493], ["As", 0.1207, 0.3658, 0.412], ["As", 0.378, 0.1212, 0.4088], ["As", 0.1242, 0.8846, 0.4055], ["As", 0.3756, 0.6207, 0.3994], ["As", 0.6439, 0.37, 0.4063], ["As", 0.8758, 0.1243, 0.4095], ["As", 0.617, 0.875, 0.4101], ["As", 0.878, 0.6148, 0.4052], ["In", 0.9983, 0.2476, 0.3625], ["In", 0.2535, 0.0019, 0.361], ["In", 0.0007, 0.7499, 0.3624], ["In", 0.2404, 0.4885, 0.3614], ["In", 0.5023, 0.2515, 0.3634], ["In", 0.7464, 0.9997, 0.3636], ["In", 0.5051, 0.7548, 0.36], ["In", 0.7529, 0.5011, 0.3595], ["As", 0.125, 0.125, 0.3162], ["As", 0.375, 0.375, 0.3162], ["As", 0.125, 0.625, 0.3162], ["As", 0.375, 0.875, 0.3162], ["As", 0.625, 0.125, 0.3162], ["As", 0.875, 0.375, 0.3162], ["As", 0.625, 0.625, 0.3162], ["As", 0.875, 0.875, 0.3162], ["In", 0.0, 0.0, 0.271], ["In", 0.25, 0.25, 0.271], ["In", 0.0, 0.5, 0.271], ["In", 0.25, 0.75, 0.271], ["In", 0.5, 0.0, 0.271], ["In", 0.75, 0.25, 0.271], ["In", 0.5, 0.5, 0.271], ["In", 0.75, 0.75, 0.271], ["As", 0.125, 0.375, 0.2258], ["As", 0.375, 0.125, 0.2258], ["As", 0.125, 0.875, 0.2258], ["As", 0.375, 0.625, 0.2258], ["As", 0.625, 0.375, 0.2258], ["As", 0.875, 0.125, 0.2258], ["As", 0.625, 0.875, 0.2258], ["As", 0.875, 0.625, 0.2258], ["In", 0.0, 0.25, 0.1807], ["In", 0.25, 0.0, 0.1807], ["In", 0.0, 0.75, 0.1807], ["In", 0.25, 0.5, 0.1807], ["In", 0.5, 0.25, 0.1807], ["In", 0.75, 0.0, 0.1807], ["In", 0.5, 0.75, 0.1807], ["In", 0.75, 0.5, 0.1807], ["As", 0.125, 0.125, 0.1355], ["As", 0.375, 0.375, 0.1355], ["As", 0.125, 0.625, 0.1355], ["As", 0.375, 0.875, 0.1355], ["As", 0.625, 0.125, 0.1355], ["As", 0.875, 0.375, 0.1355], ["As", 0.625, 0.625, 0.1355], ["As", 0.875, 0.875, 0.1355], ["In", 0.9988, 0.0006, 0.0895], ["In", 0.2505, 0.2511, 0.0908], ["In", 0.9953, 0.5058, 0.0921], ["In", 0.2473, 0.7555, 0.089], ["In", 0.4972, 0.0045, 0.0887], ["In", 0.745, 0.2499, 0.0878], ["In", 0.501, 0.4989, 0.0905], ["In", 0.7452, 0.7541, 0.0914], ["As", 0.1318, 0.3914, 0.0508], ["As", 0.3755, 0.1361, 0.0416], ["As", 0.1189, 0.8775, 0.0423], ["As", 0.3724, 0.6218, 0.0456], ["As", 0.6108, 0.3713, 0.0412], ["As", 0.8728, 0.1219, 0.041], ["As", 0.616, 0.8674, 0.0439], ["As", 0.878, 0.6386, 0.0473], ["In", 0.007, 0.2655, 0.0075], ["In", 0.2335, 0.0219, 0.999], ["In", 0.9917, 0.7539, 0.9927], ["In", 0.2255, 0.5317, 0.9958], ["In", 0.4443, 0.2961, 0.9916], ["In", 0.7638, 0.9671, 0.0015], ["In", 0.5047, 0.7263, 0.9974], ["In", 0.7597, 0.4964, 0.0087], ["O", 0.6643, 0.713, 0.4994], ["O", 0.8488, 0.2341, 0.8695], ["O", 0.6194, 0.2558, 0.8654], ["Ta", 0.4952, 0.2198, 0.9007], ["O", 0.189, 0.5584, 0.7295], ["O", 0.4176, 0.2534, 0.6155], ["O", 0.3081, 0.4663, 0.5285], ["O", 0.4549, 0.8986, 0.7852], ["Ta", 0.6615, 0.7371, 0.5544], ["O", 0.8844, 0.2476, 0.6545], ["O", 0.7835, 0.112, 0.8105], ["O", 0.5768, 0.6456, 0.6718], ["O", 0.0272, 0.7329, 0.553], ["O", 0.7745, 0.6497, 0.5672], ["Ta", 0.7347, 0.3681, 0.8573], ["O", 0.21, 0.3701, 0.59], ["La", 0.848, 0.8935, 0.6079], ["Ta", 0.8366, 0.1944, 0.605], ["O", 0.249, 0.0158, 0.8024], ["La", 0.478, 0.3194, 0.8041], ["O", 0.5669, 0.5975, 0.8889], ["O", 0.8692, 0.8573, 0.9692], ["Ta", 0.7353, 0.146, 0.7591], ["Ta", 0.2666, 0.4035, 0.7207], ["Ta", 0.1096, 0.0411, 0.6213], ["O", 0.0599, 0.8761, 0.6092], ["O", 0.3541, 0.2039, 0.9404], ["O", 0.3153, 0.8642, 0.8841], ["Ta", 0.727, 0.0408, 0.524], ["O", 0.0783, 0.4435, 0.5113], ["O", 0.4239, 0.3491, 0.458], ["O", 0.0293, 0.52, 0.5849], ["O", 0.424, 0.4994, 0.8157], ["O", 0.2591, 0.4996, 0.6591], ["Ta", 0.457, 0.9104, 0.906], ["Ta", 0.8071, 0.8976, 0.9148], ["O", 0.1969, 0.6919, 0.8858], ["Ta", 0.3886, 0.0234, 0.771], ["O", 0.4541, 0.1265, 0.8009], ["O", 0.6389, 0.2583, 0.765], ["Ta", 0.1876, 0.6339, 0.6759], ["O", 0.7311, 0.7482, 0.9104], ["Ta", 0.8783, 0.0821, 0.8561], ["O", 0.9807, 0.4578, 0.8963], ["O", 0.1673, 0.281, 0.8924], ["O", 0.7098, 0.1832, 0.5054], ["O", 0.7651, 0.953, 0.8624], ["O", 0.651, 0.4805, 0.7323], ["O", 0.6226, 0.6095, 0.9734], ["O", 0.0464, 0.0014, 0.6794], ["O", 0.2416, 0.8587, 0.5559], ["Ta", 0.1641, 0.9248, 0.7041], ["O", 0.7345, 0.8754, 0.551], ["O", 0.8856, 0.3858, 0.9854], ["O", 0.9064, 0.8201, 0.466], ["O", 0.4841, 0.5216, 0.5021], ["O", 0.3981, 0.7117, 0.8383], ["O", 0.6381, 0.4587, 0.8271], ["O", 0.3292, 0.3091, 0.6802], ["O", 0.4077, 0.5041, 0.718], ["O", 0.856, 0.2233, 0.7378], ["O", 0.5328, 0.0308, 0.6483], ["O", 0.0416, 0.6254, 0.6672], ["O", 0.5704, 0.4022, 0.659], ["O", 0.4938, 0.8127, 0.9455], ["Ta", 0.1495, 0.4845, 0.5563], ["O", 0.2099, 0.6636, 0.7992], ["O", 0.0896, 0.8878, 0.5008], ["O", 0.0751, 0.1308, 0.7647], ["Ta", 0.3267, 0.3745, 0.6261], ["Ta", 0.6108, 0.0013, 0.6936], ["O", 0.0, 0.6593, 0.8145], ["O", 0.0879, 0.9143, 0.7532], ["O", 0.6766, 0.9977, 0.7533], ["La", 0.8569, 0.4794, 0.5501], ["O", 0.3513, 0.7135, 0.4926], ["Ta", 0.9494, 0.8009, 0.8323], ["Ta", 0.9703, 0.4802, 0.9492], ["O", 0.2842, 0.6754, 0.9634], ["O", 0.3316, 0.9741, 0.4932], ["O", 0.5177, 0.3094, 0.5464], ["O", 0.301, 0.3907, 0.9708], ["Ta", 0.6849, 0.7679, 0.6709], ["La", 0.7692, 0.5763, 0.7849], ["O", 0.8474, 0.7341, 0.6523], ["O", 0.0628, 0.5878, 0.9735], ["O", 0.5455, 0.304, 0.9429], ["O", 0.1139, 0.6657, 0.4689], ["O", 0.0948, 0.8154, 0.9481], ["O", 0.1261, 0.3516, 0.7142], ["Ta", 0.1527, 0.7708, 0.5842], ["Ta", 0.3895, 0.6185, 0.5308], ["Ta", 0.572, 0.3564, 0.5977], ["O", 0.0939, 0.4489, 0.7985], ["Ta", 0.5089, 0.6054, 0.8359], ["O", 0.3014, 0.2381, 0.51], ["O", 0.927, 0.7991, 0.8849], ["La", 0.6463, 0.8767, 0.8075], ["O", 0.4025, 0.2867, 0.8671], ["Ta", 0.5446, 0.5152, 0.696], ["Ta", 0.402, 0.3499, 0.5118], ["Ta", 0.2336, 0.79, 0.9338], ["O", 0.9433, 0.9541, 0.8159], ["La", 0.7384, 0.3234, 0.6891], ["O", 0.6871, 0.2574, 0.6171], ["O", 0.5448, 0.8673, 0.8668], ["O", 0.9538, 0.0756, 0.6108], ["O", 0.5018, 0.6885, 0.5587], ["O", 0.0272, 0.1199, 0.8416], ["Ta", 0.0948, 0.0175, 0.7983], ["O", 0.1691, 0.0576, 0.5684], ["Ta", 0.0901, 0.5815, 0.7771], ["O", 0.7342, 0.4619, 0.8999], ["Ta", 0.8898, 0.6204, 0.6892], ["O", 0.8542, 0.3941, 0.4842], ["Ta", 0.0035, 0.7332, 0.4971], ["O", 0.6921, 0.1368, 0.6987], ["O", 0.2009, 0.7725, 0.7029], ["O", 0.7008, 0.9712, 0.9438], ["O", 0.8862, 0.2899, 0.5697], ["O", 0.129, 0.0893, 0.4815], ["Ta", 0.2464, 0.7589, 0.8414], ["O", 0.8592, 0.0135, 0.5007], ["O", 0.9588, 0.5911, 0.7412], ["O", 0.2319, 0.9625, 0.6487], ["O", 0.0821, 0.366, 0.9599], ["O", 0.836, 0.4919, 0.6729], ["O", 0.2289, 0.628, 0.5571], ["O", 0.9146, 0.6103, 0.4988], ["O", 0.6583, 0.7791, 0.6161], ["O", 0.9067, 0.0233, 0.9076], ["O", 0.4357, 0.4609, 0.6029], ["O", 0.7638, 0.6823, 0.7167], ["O", 0.8471, 0.4156, 0.8228], ["La", 0.3676, 0.1062, 0.6632], ["O", 0.7583, 0.0711, 0.5796], ["O", 0.1192, 0.8515, 0.831], ["O", 0.226, 0.7091, 0.6286], ["La", 0.0254, 0.2003, 0.7024], ["O", 0.607, 0.6731, 0.8008], ["O", 0.5951, 0.988, 0.5023], ["Ta", 0.1989, 0.9883, 0.5182], ["O", 0.3012, 0.9208, 0.9556], ["O", 0.4746, 0.056, 0.7216], ["Ta", 0.6912, 0.6081, 0.9239], ["O", 0.5829, 0.8446, 0.7032], ["O", 0.489, 0.0621, 0.906], ["O", 0.8131, 0.7625, 0.8093], ["O", 0.1451, 0.1617, 0.9758], ["La", 0.0261, 0.3275, 0.848], ["O", 0.8336, 0.5721, 0.9522], ["O", 0.2709, 0.019, 0.7236], ["O", 0.6682, 0.4507, 0.5781], ["O", 0.1594, 0.1688, 0.6438], ["O", 0.317, 0.33, 0.763], ["Ta", 0.2146, 0.2723, 0.943], ["O", 0.7419, 0.9241, 0.6672]]}, "definitions": "The barrier for holes is the channel's valence edge less the insulator's, and that for electrons is the insulator's conduction edge less the channel's. By our own rule, the glass's valence edge passes over one filled level for every 20 anions, which in oxides usually puts it 0.2 to 0.7 eV under the highest, and with nitrogen can put it further. Its conduction edge passes over up to as many empty levels that are spread over fewer than ten atoms.", "run_times": ["r²SCAN and HSE06 on the channel's crystal in our DFT code (8 atoms): 52 s on 16 vCPUs (AMD EPYC).", "melt, quench and vibrations of the glass with PET-MAD, 6 runs (99 atoms): 1,501 to 2,446 s each on 4 vCPUs (AMD EPYC).", "r²SCAN relaxation of the glass in our DFT code, 6 runs (99 atoms): 170 to 598 s each on 16 vCPUs (AMD EPYC, Intel Xeon).", "levels of the glass in our DFT code, once with HSE06 and twice with dielectric-dependent PBE0, 6 runs (99 atoms): 294 to 474 s each on 16 vCPUs (AMD EPYC, Intel Xeon).", "melt and quench of the insulator on the channel with PET-MAD, 10 runs (245 atoms): 553 to 1,244 s each on 16 vCPUs (AMD EPYC, Intel Xeon).", "r²SCAN relaxation of the stack in our DFT code, 10 runs (245 atoms): 449 to 1,393 s each on 16 vCPUs (AMD EPYC, Intel Xeon)."]}